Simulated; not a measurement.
{"formula": "Nb12Sn3Sb", "space_group": "Pmmm", "property": "optical response and colour of a metal", "method": {"name": "r²SCAN", "program": "dft", "known_error": "In our tests on 21 metals, its reflectance near 633 nm missed the measured one by 4 percentage points in the median, but by 19 to 28 in copper, TiN and AuAl₂, and in an earlier test by 38 in VN."}, "notes": ["The spectrum is that of independent particles, without local fields or spin–orbit coupling. The free electrons' damping isn't calculated, but taken as 0.1 eV. The transitions between bands are smeared by 0.1 eV, and their lifetimes, which would smooth peaks and dips, are left out.", "A reflectance is a flat surface's at normal incidence, and the colour is that of its mirror reflection in daylight. They and ε are means over polarisations. The film is free-standing and has that mean ε, and the sunlight is AM1.5G. The sphere is far smaller than the wavelength, and a value for a range is a mean over photon energy.", "The lowest plasmon is taken as the first energy at which ε₁ rises through zero with an ε₂ under 2, or under 5 if that zero is sharp. The strongest peak of energy loss can lie far higher. Over 8 eV ε₁ often grazes zero, so the plasmon can be many eV wide, and another zero could have counted. Its energy hasn't been tested against measurement."], "structure": {"cell": {"a": 5.296, "b": 5.288, "c": 10.623}, "sites": [["Nb", "2m", 0, 0.2502, 0], ["Nb", "2n", 0, 0.2516, 0.5], ["Nb", "2s", 0.5, 0, 0.1244], ["Nb", "2s", 0.5, 0, 0.3759], ["Nb", "4x", 0.2538, 0.5, 0.251], ["Sn", "1f", 0.5, 0.5, 0], ["Sn", "2q", 0, 0, 0.25], ["Sb", "1h", 0.5, 0.5, 0.5]], "relaxed_in": "r²SCAN", "starting_structure": "a calculated one from the Materials Project"}, "values": {"unscreened_plasma_energy_of_free_electrons_eV": 2.98, "polarisation_of_plasmon_and_onset": "none, as they are those of the mean ε", "lowest_plasmon_eV": 19.24, "interband_onset_eV": null, "reflectance_percent": {"450 nm": 54, "550 nm": 54, "633 nm": 57, "650 nm": 57}, "permittivity_at_633_nm": {"ε1": 1.5, "ε2": 27}, "interband_ε2": {"0.5 eV": 78, "0.75 eV": 49, "1 eV": 36, "1.25 eV": 39, "1.5 eV": 37, "2 eV": 26, "3 eV": 22, "5 eV": 9.0}, "colour_CIELAB": {"L*": 79, "a*": 1, "b*": 1, "C*": 2}, "sunlight_absorbed_by_an_opaque_piece_percent": 40, "daylight_through_a_10_nm_film_percent": 18, "width_of_hyperbolic_range_eV": 0.0, "absorption_of_a_small_sphere_in_water_um2_per_um3": {"400 to 700 nm": 11, "700 to 1350 nm": 3.9}, "mean_interband_ε2_from_800_to_2500_nm": 44}, "ground_state": {"method": "r²SCAN", "program": "dft", "energy_above_hull_meV_per_atom": 1, "magnetic_order": "none"}, "notes_on_the_results": {"notes": ["The mean ε₁ first rises through zero at 0.93 eV, but with an ε₂ of 38 that is too damped to count as a plasmon. The lowest zero that is sharp, or has little loss, is the plasmon at 19.24 eV.", "The mean ε₂ of the transitions between bands is already over 1 at 0.3 eV, the lowest energy that is looked at, so no onset is given. A clear window, in which it stays under 1 just above the plasmon, is looked for only where the plasmon lies under 5 eV.", "The absorption of a small sphere of it in water has no strong, clear peak between 0.5 and 5 eV, but rises to 59 μm² per μm³ by 5 eV. The sphere's plasmon needs ε₁ near −3.5 and a small ε₂.", "From 1.43 eV to 1.59 eV, ε₁ is negative for one polarisation and positive for another. But to count as hyperbolic it has to be larger in size than ε₂ in both, and no such range is 0.05 eV wide. Within that stretch it comes nearest at 1.50 eV, where ε is 0.56 + 37i along a, 3.1 + 38i along b and −2.5 + 36i along c."]}, "run_times": {"this_property": ["r²SCAN single point with independent-particle optics (16 atoms, 196 k-points, 98-point k-mesh for the optics, 255 bands, k·p interpolation between the k-points): 6.4 min on 4 vCPUs (AMD EPYC)."]}}